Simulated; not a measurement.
{"title": "Selective deposition: binding and first reactions of CoCp(CO)₂ [dicarbonyl(cyclopentadienyl)cobalt] on amorphous HfO₂ with 6.7 OH per nm²", "notation": "A star marks what is bound to the surface. Cp is cyclopentadienyl and CO is carbonyl.", "series": [{"series": "Selective deposition: CoCp(CO)₂ [dicarbonyl(cyclopentadienyl)cobalt] on each surface", "what_changes": "the surface"}, {"series": "Selective deposition: each precursor on amorphous HfO₂ with 6.7 OH per nm²", "what_changes": "the precursor"}], "method": {"slab": "The slab was cut from a glass that the learned potential PET-MAD-S 1.6 quenched from the melt, and that r²SCAN+rVV10 relaxed to zero stress. Its lower part is held, and carries three split water molecules. That potential placed the water, and annealed the slab, and r²SCAN+rVV10 then chose among several forms. For this record DFT relaxed all but the 49 held atoms of the slab's 105 (Hf₂₈H₁₄O₆₃), in a periodic cell of 11.05 by 10.82 Å at 92° (1.19 nm²) that is 32.5 Å high.", "dft": "Plane-wave PAW DFT in our DFT code, with a cutoff of 540 eV (around which the plane waves fade out), the Γ point alone, Gaussian smearing of 0.01 eV and a dipole correction. Each gas is one molecule in a box, at the same cutoff. Structures were converged on r²SCAN+rVV10's own forces, to 0.03 eV/Å unless a doubt says otherwise, by our optimiser, in which a learned potential only chooses the next point. Each energy is then a single point with a search for lower electronic states, magnetic ones included. The values in HSE06-D3(BJ), optB88-vdW, rev-vdW-DF2 and ωB97M-V are such single points on r²SCAN+rVV10's structures, and not those methods' own minima or saddles.", "search_for_poses": "Poses of the whole molecule were proposed by the learned potential PET-MAD-S 1.6.0 and another learned potential, from 240 starts and by brief heating. DFT relaxed 6 of the lowest. The bound state is the lowest that stayed whole, of those and of the reactions' own starts, and a lower one may exist.", "search_for_reactions": "The sorts of reaction were chosen by rule, from the molecule's groups and the face's sites. Each was searched with the potential PET-MAD (PET-MAD-S 1.6, learned from r²SCAN without spin), with D3(BJ) added, from many docked starts at a few sites of each kind and from the lowest poses, by climbing from half-made bonds and by driving them. A second search with a learned potential proposed further paths. DFT followed the likeliest paths of the likeliest sorts, going by their tops and by how firmly their products are held. A product is its own path's, and a lower one may lie at another site. A saddle has a negative curvature in DFT, and was followed down on both sides. No barrier was searched for between the gas, the bound state and a path's own start. A lower path, or another reaction altogether, may exist.", "warnings": "The optimiser's points go through the program's interface for dynamics, which can warn of a trajectory's energy whenever the search jumps to an unrelated structure. A real change of electronic state at a given structure shows against its single point, and is then listed as a doubt.", "states": "All of these are r²SCAN+rVV10's, unless a key names another method. An atom's number is its place in the cell, and a bonded neighbour is any atom within about 1.3 times the sum of the covalent radii, which at a saddle can be a mere contact. Energies count from the surface before the step, with any arriving gas far away. An imaginary wavenumber is from DFT's curvature along a direction that the optimiser's model gave, so its size is a lower limit. A slab's gap and edges are those of the whole thin slab at its k-points, surface states and underside included, so they aren't the material's own. Where a molecule has no bound empty level, its LUMO is a state of its box. The dipole is the whole cell's, and is positive where its positive end is on top. Lists of vibrations hold the other atoms still, and so can give a smaller imaginary one. Positions are those of the molecule and the atoms that hold it, with the vacuum along +z."}, "known_errors": ["This method's transition states missed our check against measurements: r²SCAN+rVV10 put 18 of 19, mostly of small molecules on silicon and metals, lower against the gas than experiments do, and was off by 0.38 eV on average (76% of their mean size, or 3.7 decades in a rate at 250 °C), and rev-vdW-DF2 by 0.30 eV (59%). A second check judged r²SCAN+rVV10's mean errors by pass marks that we fixed beforehand. Its measurements are mostly of small molecules, and its desorptions mostly of weakly bound ones, near 200 K. The 55 free-energy barriers to desorption from metals were 22% off, mostly too high, which passes, but is no better than guessing one value for all (rev-vdW-DF2 was 30% off, mostly too low, and misses). Without Au and Ag r²SCAN+rVV10's error is 32%, which would miss. The 31 on bare oxides and graphite were 18% off, which passes (rev-vdW-DF2 was 29% off, and misses). The 20 prefactors of desorption were 1.5 decades off, mostly too high, which only just passes, but is no better than guessing one value for all. The 16 free-energy barriers to a first reaction on metals were 26% off, mostly too low, which misses (rev-vdW-DF2 was 26% off, mostly too low, and misses). The 14 free-energy barriers to a layer's decomposition on metals were 51% off, mostly too high, which misses, and is no better than guessing one value for all (rev-vdW-DF2 was 50% off, and misses). The worst was four times too high, in a perfect layer that left its fragments no free site, and 3 more layers gave no value. The 10 chances that a precursor reacts at a collision were 4.2 decades off, too high in 8, which misses, and is no better than guessing one value for all (rev-vdW-DF2 was 4.0 decades off, too high in 8, and misses). About half of those references are our estimates from the dose that saturates a face, whereas the calculation is for its best site. The 12 chances that H₂ or CH₄ reacts at a collision with a metal were 1.6 decades off, too high in 12, which passes (rev-vdW-DF2 was 1.0 decades off, too high in 10, and passes). The 43 full layers' densities were 27% off, which misses. On metals the outcome was right for 42 of 43 molecules that react on heating, and 18 of 27 that leave whole, which misses. Another 5 of its slowest cases hadn't ended. No rate was checked for a precursor of Mo, Ru or Hf, on a native oxide, or for any precursor on a layer.", "In r²SCAN+rVV10, 39 bound states moved by 0.02 eV on average (1% of the binding), and by 0.2 eV at most. The tops of 34 fastest reactions moved by 0.11 eV (11% of the barrier): four were lower by 0.1 to 0.5 eV, and three were higher, the worst by 0.8 and 1.2 eV. Once a slower reaction's top fell by 0.5 eV, which made it the fastest. Both searches share their potentials and their rules for sites, so they can miss the same path.", "Four cases with cobalt's spin, three of them on its oxide, were repeated in VASP as r²SCAN+rVV10 single points. Of their 14 energies, 12 agree within 0.03 eV (by 1% of their mean size, on average). The other two are 0.4 and 1.1 eV higher in VASP (32% and 24%), which kept another spin in the first, and probably another electronic state in the second. Two repeats on the metal didn't finish.", "Outside the rates, energies are electronic ones, extrapolated to no smearing, with no zero-point, thermal or entropy terms and no spin–orbit coupling. They hold for this slab and coverage, and the slab's size wasn't varied for this case.", "The face is one ideal slab, without steps, defects or impurities other than any that its description names, and it carries one such molecule in each cell.", "These are calculated steps on ideal slabs, and no forecast of whether or where a film grows, even where the methods agree. A rule that we built on such steps called 22 of 50 published cases of selective deposition rightly (44%), where always saying “no selectivity” gets 25."], "doubts": ["This is one patch of 1.2 nm² of one glass, whose sites differ from each other and from other patches'."], "binding": {"value": {"quantity": "adsorption energy, which is negative where it binds. With its sign turned it's the barrier to desorption, if none lies in the way of adsorption", "eV": {"r²SCAN+rVV10": -1.01, "HSE06-D3(BJ)": -1.11, "optB88-vdW": -1.04, "rev-vdW-DF2": -0.79, "ωB97M-V": -1.01}, "agreement": "The slab's 5 methods with dispersion agree on the sign, and span 0.32 eV, or 32% of r²SCAN+rVV10's value."}, "relaxed_poses_above_the_lowest_in_r²SCAN+rVV10_eV": "0.00, 0.06, 0.07, 0.08, 0.08, 0.10. These are the relaxations' own energies, before any search for a lower magnetic state.", "held_by": "1 hydrogen bond between its O and the face's H", "shortest_distances_Å": {"its O to the face's H": 1.98}, "states": {"the surface alone": {"bonded_neighbours_Å": {"Hf79": "O65 2.09, O51 2.10, O75 2.12, O53 2.15, O78 2.15, O97 2.16, O81 2.31", "H99": "O72 0.96"}, "bader_charges_e": {"Hf79": 2.7, "H99": 0.59}, "gap_eV": {"r²SCAN+rVV10": 4.29, "HSE06-D3(BJ)": 5.31}, "band_edges_from_the_vacuum_eV": {"r²SCAN+rVV10": {"highest_filled": -5.69, "lowest_empty": -1.4}, "HSE06-D3(BJ)": {"highest_filled": -6.39, "lowest_empty": -1.07}}, "dipole_e_Å": 0.45}, "the free molecule": {"bonded_neighbours_Å": {"Co106": "C117 1.71, C119 1.71, C108 2.05, C111 2.06, C110 2.09, C107 2.09, C109 2.09", "O118": "C117 1.15", "O120": "C119 1.15"}, "bader_charges_e": {"Co106": 0.68, "O118": -1.19, "O120": -1.19}, "homo_lumo_gap_eV": {"r²SCAN+rVV10": 3.02, "HSE06-D3(BJ)": 4.43}}, "the bound molecule": {"bonded_neighbours_Å": {"Hf79": "O65 2.09, O51 2.09, O75 2.12, O78 2.15, O97 2.16, O53 2.16, O81 2.35", "H99": "O72 0.96", "Co106": "C117 1.71, C119 1.71, C111 2.06, C109 2.06, C108 2.08, C107 2.09, C110 2.10", "O118": "C117 1.16", "O120": "C119 1.15"}, "bader_charges_e": {"Hf79": 2.7, "H99": 0.61, "Co106": 0.68, "O118": -1.22, "O120": -1.23, "sum over the atoms from the gas": -0.01}, "gap_eV": {"r²SCAN+rVV10": 3.01, "HSE06-D3(BJ)": 4.36}, "dipole_e_Å": 0.69}}, "vibrations": {"method": "r²SCAN+rVV10, harmonic, with imaginary wavenumbers written as negative", "moving_atoms": "C7H6CoO2", "zero_point_energy_less_the_reactants_eV": 0.04, "wavenumbers_per_cm": [3677, 3239, 3227, 3220, 3206, 3186, 2044, 1982, 1471, 1430, 1384, 1369, 1289, 1134, 1089, 1069, 1047, 1003, 961, 933, 892, 868, 851, 847, 825, 809, 654, 615, 614, 606, 580, 556, 493, 419, 399, 373, 361, 356, 138, 122, 107, 89, 84, 70, 49, 41, 37, 27]}, "positions_Å": "O51 14.93 2.87 15.23; O53 10.97 3.16 14.18; O65 13.13 3.89 13.16; O72 16.08 2.84 17.57; O75 12.61 1.22 15.06; O78 11.80 5.05 15.80; Hf79 12.89 3.32 15.16; O81 14.25 5.23 15.02; O97 13.43 3.57 17.23; H99 5.67 2.85 18.30; Co106 9.38 0.67 18.83; C107 10.88 -0.39 19.82; C108 9.68 -0.44 20.56; C109 8.68 -1.05 19.73; C110 9.26 -1.40 18.49; C111 10.61 -0.95 18.53; H112 11.81 0.04 20.14; H113 9.53 -0.05 21.56; H114 7.65 -1.21 20.01; H115 8.74 -1.91 17.69; H116 11.32 -1.05 17.71; C117 8.10 1.75 19.17; O118 7.26 2.50 19.43; C119 10.11 1.77 17.74; O120 10.61 2.54 17.04"}, "reactions": [{"sort": "loss of its CO to the gas", "equation": "CoCp(CO)₂ → Co(C₅H₅)(CO)* + CO", "reacting_bonds": {"where_the_path's_search_began": "at an O atom bonded to three Hf", "bonds_to_form": ["Co106–O76"], "bonds_to_break": ["Co106–C117"]}, "outcome": "One saddle was found on the path.", "doubts": ["Some of these results are doubtful; see the notes after them."], "values": [{"quantity": "barrier, from the bound molecule to the highest saddle", "eV": {"r²SCAN+rVV10": 1.58, "HSE06-D3(BJ)": 1.47, "optB88-vdW": 1.59, "rev-vdW-DF2": 1.69, "ωB97M-V": 1.19}, "agreement": "The slab's 5 methods with dispersion span 0.50 eV, or 32% of r²SCAN+rVV10's value."}, {"quantity": "energy of the highest saddle, from the reactants apart", "eV": {"r²SCAN+rVV10": 0.56, "HSE06-D3(BJ)": 0.37, "optB88-vdW": 0.56, "rev-vdW-DF2": 0.9, "ωB97M-V": 0.19}, "agreement": "The slab's 5 methods with dispersion agree on the sign, and span 0.71 eV, or 127% of r²SCAN+rVV10's value."}, {"quantity": "reaction energy with all the products on the surface, from the reactants apart", "eV": {"r²SCAN+rVV10": 0.21, "HSE06-D3(BJ)": -0.08, "optB88-vdW": 0.16, "rev-vdW-DF2": 0.51, "ωB97M-V": -0.31}, "agreement": "The slab's 5 methods with dispersion disagree on the sign, and span 0.82 eV, or 390% of r²SCAN+rVV10's value."}, {"quantity": "reaction energy with the by-product in the gas, from the reactants apart", "eV": {"r²SCAN+rVV10": 0.49, "HSE06-D3(BJ)": 0.19, "optB88-vdW": 0.45, "rev-vdW-DF2": 0.72, "ωB97M-V": -0.05}, "agreement": "The slab's 5 methods with dispersion disagree on the sign, and span 0.77 eV, or 157% of r²SCAN+rVV10's value."}, {"quantity": "desorption energy of the by-product, which includes the surface's relaxation afterwards, with no barrier searched for", "eV": {"r²SCAN+rVV10": 0.28, "HSE06-D3(BJ)": 0.27, "optB88-vdW": 0.29, "rev-vdW-DF2": 0.21, "ωB97M-V": 0.26}, "agreement": "The slab's 5 methods with dispersion agree on the sign, and span 0.08 eV, or 29% of r²SCAN+rVV10's value."}], "states": [{"state": "the path's start", "is": "a minimum", "energy_eV": 0.19, "lengths_Å": {"Co106–O76": 2.02, "Co106–C117": 2.17}, "bonded_neighbours_Å": {"O76": "Co106 2.02, Hf73 2.16, Hf69 2.18, Hf60 2.21", "Co106": "C119 1.69, C107 2.03, C108 2.07, C109 2.14, C117 2.17, C111 2.17, C110 2.19, O76 2.02", "C117": "O118 1.17, Co106 2.17, Hf73 2.37"}, "bader_charges_e": {"O76": -1.33, "Co106": 0.81, "C117": 0.81, "sum over the atoms from the gas": -0.04}, "gap_eV": {"r²SCAN+rVV10": 1.35, "HSE06-D3(BJ)": 2.65}, "dipole_e_Å": 0.59, "other_bonds_since_the_reactants": "Hf73–C117 formed, and O51–Hf55 parted"}, {"state": "the saddle", "is": "a saddle", "energy_eV": 0.56, "lengths_Å": {"Co106–O76": 1.96, "Co106–C117": 3.14}, "angles_deg": {"C117–Co106–O76": 97}, "imaginary_wavenumber_per_cm": 86, "bonded_neighbours_Å": {"O76": "Co106 1.96, Hf69 2.14, Hf73 2.16, Hf60 2.19", "Co106": "C119 1.67, C107 2.01, C108 2.05, C111 2.12, C109 2.12, C110 2.14, O76 1.96", "C117": "O118 1.14"}, "bader_charges_e": {"O76": -1.33, "Co106": 0.7, "C117": 1.12}, "gap_eV": {"r²SCAN+rVV10": 1.83, "HSE06-D3(BJ)": 3.3}, "dipole_e_Å": 0.5, "other_bonds_since_the_reactants": "O51–Hf55 parted"}, {"state": "the path's end", "is": "a minimum", "energy_eV": 0.21, "lengths_Å": {"Co106–O76": 1.94, "Co106–C117": 4.85}, "bonded_neighbours_Å": {"O76": "Co106 1.94, Hf69 2.13, Hf73 2.15, Hf60 2.16", "Co106": "C119 1.69, C108 2.02, C107 2.05, C110 2.12, C109 2.12, C111 2.13, O76 1.94", "C117": "O118 1.13"}, "bader_charges_e": {"O76": -1.32, "Co106": 0.64, "C117": 1.2}, "gap_eV": {"r²SCAN+rVV10": 1.88, "HSE06-D3(BJ)": 3.54}, "dipole_e_Å": 0.47}, {"state": "the surface after the step", "is": "a minimum", "lengths_Å": {"Co106–O76": 1.95}, "bonded_neighbours_Å": {"O76": "Co106 1.95, Hf69 2.14, Hf60 2.15, Hf73 2.15", "Co106": "C119 1.70, C108 2.02, C107 2.06, C110 2.11, C109 2.12, C111 2.13, O76 1.95"}, "bader_charges_e": {"O76": -1.32, "Co106": 0.64}, "gap_eV": {"r²SCAN+rVV10": 1.85, "HSE06-D3(BJ)": 3.52}, "band_edges_from_the_vacuum_eV": {"r²SCAN+rVV10": {"highest_filled": -4.28, "lowest_empty": -2.43}, "HSE06-D3(BJ)": {"highest_filled": -5.06, "lowest_empty": -1.54}}, "dipole_e_Å": 0.46}, {"state": "the leaving gas", "is": "a molecule of CO", "bonded_neighbours_Å": {"C117": "O118 1.13"}, "bader_charges_e": {"C117": 1.21}, "homo_lumo_gap_eV": {"r²SCAN+rVV10": 7.82, "HSE06-D3(BJ)": 9.19}}], "vibrations_at_its_top": {"method": "r²SCAN+rVV10, harmonic, with imaginary wavenumbers written as negative", "moving_atoms": "C7H7CoO4", "zero_point_energy_less_the_reactants_eV": -0.04, "wavenumbers_per_cm": [3697, 3582, 3238, 3231, 3221, 3208, 3206, 2087, 1910, 1468, 1421, 1378, 1363, 1270, 1131, 1068, 1064, 1025, 1001, 966, 940, 909, 872, 850, 846, 840, 801, 755, 729, 628, 616, 608, 596, 569, 542, 493, 487, 478, 444, 394, 349, 314, 294, 281, 190, 172, 152, 143, 122, 118, 106, 101, 71, 69, 34, 24, -83]}, "positions_Å": {"the saddle": "Hf60 10.47 11.89 13.97; Hf69 10.15 8.57 14.74; Hf73 7.57 10.99 15.25; O76 9.66 10.52 15.47; Co106 9.84 10.89 17.39; C107 10.31 10.75 19.35; C108 8.88 10.67 19.19; C109 8.60 9.51 18.44; C110 9.85 8.88 18.13; C111 10.91 9.61 18.71; H112 10.84 11.53 19.88; H113 8.16 11.37 19.59; H114 7.64 9.12 18.14; H115 9.96 7.97 17.56; H116 11.96 9.38 18.65; C117 7.84 13.30 17.49; O118 8.09 14.03 18.33; C119 10.41 12.45 17.20; O120 10.78 13.56 17.12", "the surface after the step": "Hf60 10.49 11.89 13.97; Hf69 10.17 8.56 14.73; Hf73 7.60 10.97 15.23; O76 9.70 10.53 15.43; Co106 9.53 11.13 17.27; C107 10.39 11.15 19.14; C108 8.95 11.04 19.20; C109 8.56 9.81 18.61; C110 9.74 9.21 18.12; C111 10.88 10.01 18.48; H112 10.97 11.97 19.52; H113 8.29 11.77 19.66; H114 7.57 9.40 18.51; H115 9.78 8.28 17.58; H116 11.90 9.76 18.24; C119 9.35 12.81 17.04; O120 9.26 13.97 17.05"}, "notes_on_the_results": {"doubts": ["At the path's start Co106–C117 parted already. No saddle was located for that, and one may lie higher.", "By the path's start, O51–Hf55 parted too. The energies include that.", "At the saddle none of the step's own bonds is clearly forming or breaking: each is either well beyond a bond's length or little changed by the unstable mode, in which C117 moves most. So it's either a very loose saddle or that of another motion on the way, such as a group's turning. Values that rest on it are this path's, and a better path may lie lower."]}}, {"sort": "exchange of its C₅H₅ with the face's O–H", "equation": "O–H* + CoCp(CO)₂ → O–Co(CO)₂* + CpH", "reacting_bonds": {"where_the_path's_search_began": "at an OH bonded to two Hf, with that group's own hydrogen", "bonds_to_form": ["H99–C108", "Co106–O72"], "bonds_to_break": ["O72–H99"], "bonds_free_to_break_or_stay": ["Co106–C107", "Co106–C108", "Co106–C109", "Co106–C110", "Co106–C111"]}, "outcome": "Two saddles were found on the path.", "doubts": ["Some of these results are doubtful; see the notes after them."], "values": [{"quantity": "barrier, from the bound molecule to the highest saddle", "eV": {"r²SCAN+rVV10": 2.0, "HSE06-D3(BJ)": 2.11, "optB88-vdW": 1.79, "rev-vdW-DF2": 1.82, "ωB97M-V": 2.12}, "agreement": "The slab's 5 methods with dispersion span 0.33 eV, or 17% of r²SCAN+rVV10's value."}, {"quantity": "energy of the highest saddle, from the reactants apart", "eV": {"r²SCAN+rVV10": 0.99, "HSE06-D3(BJ)": 1.0, "optB88-vdW": 0.76, "rev-vdW-DF2": 1.03, "ωB97M-V": 1.12}, "agreement": "The slab's 5 methods with dispersion agree on the sign, and span 0.36 eV, or 36% of r²SCAN+rVV10's value."}, {"quantity": "reaction energy with all the products on the surface, from the reactants apart", "eV": {"r²SCAN+rVV10": 0.34, "HSE06-D3(BJ)": 0.51, "optB88-vdW": 0.19, "rev-vdW-DF2": 0.47, "ωB97M-V": 0.5}, "agreement": "The slab's 5 methods with dispersion agree on the sign, and span 0.32 eV, or 94% of r²SCAN+rVV10's value."}, {"quantity": "reaction energy with the by-product in the gas, from the reactants apart", "eV": {"r²SCAN+rVV10": 0.69, "HSE06-D3(BJ)": 0.54, "optB88-vdW": 0.51, "rev-vdW-DF2": 0.69, "ωB97M-V": 0.57}, "agreement": "The slab's 5 methods with dispersion agree on the sign, and span 0.18 eV, or 26% of r²SCAN+rVV10's value."}, {"quantity": "desorption energy of the by-product, which includes the surface's relaxation afterwards, with no barrier searched for", "eV": {"r²SCAN+rVV10": 0.36, "HSE06-D3(BJ)": 0.03, "optB88-vdW": 0.32, "rev-vdW-DF2": 0.22, "ωB97M-V": 0.07}, "agreement": "The slab's 5 methods with dispersion agree on the sign, and span 0.33 eV, or 92% of r²SCAN+rVV10's value."}], "notes": ["Where two minima follow each other on the path, the saddle between them wasn't located. They can differ in conformation or in bonding."], "states": [{"state": "saddle 2", "is": "a saddle", "energy_eV": 0.99, "lengths_Å": {"H99–C108": 1.12, "Co106–O72": 2.84, "O72–H99": 2.21, "Co106–C107": 2.08, "Co106–C108": 2.23, "Co106–C109": 2.08, "Co106–C110": 2.08, "Co106–C111": 2.08}, "angles_deg": {"O72–H99–C108": 141, "Co106–C108–H99": 77, "H99–O72–Co106": 51, "C107–Co106–O72": 109, "C108–Co106–O72": 76, "C109–Co106–O72": 84, "C110–Co106–O72": 122, "C111–Co106–O72": 143}, "imaginary_wavenumber_per_cm": 65, "bonded_neighbours_Å": {"O72": "Hf74 2.01, Hf55 2.02", "H99": "C108 1.12", "Co106": "C119 1.74, C117 1.76, C107 2.08, C110 2.08, C111 2.08, C109 2.08, C108 2.23", "C107": "H112 1.08, C111 1.40, C108 1.49, Co106 2.08", "C108": "H113 1.11, H99 1.12, C109 1.49, C107 1.49, Co106 2.23", "C109": "H114 1.08, C110 1.40, C108 1.49, Co106 2.08", "C110": "H115 1.08, C109 1.40, C111 1.43, Co106 2.08", "C111": "H116 1.08, C107 1.40, C110 1.43, Co106 2.08"}, "bader_charges_e": {"O72": -1.31, "H99": 0.14, "Co106": 0.78, "C107": -0.13, "C108": -0.09, "C109": -0.13, "C110": -0.08, "C111": -0.07}, "gap_eV": {"r²SCAN+rVV10": 2.03, "HSE06-D3(BJ)": 3.06}, "dipole_e_Å": 1.03, "other_bonds_since_the_reactants": "O51–Hf55 parted"}, {"state": "the path's end", "is": "a minimum", "energy_eV": 0.34, "lengths_Å": {"H99–C108": 1.09, "Co106–O72": 2.02, "O72–H99": 2.54, "Co106–C107": 2.07, "Co106–C108": 2.58, "Co106–C109": 2.17, "Co106–C110": 2.06, "Co106–C111": 2.01}, "bonded_neighbours_Å": {"O72": "Co106 2.02, Hf74 2.06, Hf55 2.09", "H99": "C108 1.09", "Co106": "C119 1.75, C117 1.78, C111 2.01, C110 2.06, C107 2.07, C109 2.17, O72 2.02", "C107": "H112 1.08, C111 1.42, C108 1.51, Co106 2.07", "C108": "H99 1.09, H113 1.11, C109 1.51, C107 1.51", "C109": "H114 1.08, C110 1.40, C108 1.51, Co106 2.17", "C110": "H115 1.08, C109 1.40, C111 1.43, Co106 2.06", "C111": "H116 1.08, C107 1.42, C110 1.43, Co106 2.01"}, "bader_charges_e": {"O72": -1.29, "H99": 0.09, "Co106": 0.88, "C107": -0.13, "C108": 0.06, "C109": -0.1, "C110": -0.09, "C111": -0.1}, "gap_eV": {"r²SCAN+rVV10": 2.39, "HSE06-D3(BJ)": 3.84}, "dipole_e_Å": 0.96}, {"state": "the surface after the step", "is": "a minimum", "lengths_Å": {"Co106–O72": 1.87}, "bonded_neighbours_Å": {"O72": "Co106 1.87, Hf74 2.04, Hf55 2.12", "Co106": "C119 1.70, C117 1.71, O72 1.87, O103 1.91"}, "bader_charges_e": {"O72": -1.28, "Co106": 0.9}, "gap_eV": {"r²SCAN+rVV10": 2.74, "HSE06-D3(BJ)": 4.44}, "band_edges_from_the_vacuum_eV": {"r²SCAN+rVV10": {"highest_filled": -5.33, "lowest_empty": -2.59}, "HSE06-D3(BJ)": {"highest_filled": -6.43, "lowest_empty": -1.99}}, "dipole_e_Å": 0.24, "other_bonds_since_the_reactants": "O103–Co106 formed"}], "notes_on_the_results": {"doubts": ["By intermediate 1, O61–H113 formed, and C108–H113 parted too. The energies include that.", "At saddle 2 none of the step's own bonds is clearly forming or breaking: each is either well beyond a bond's length or little changed by the unstable mode, in which H113 moves most. So it's either a very loose saddle or that of another motion on the way, such as a group's turning. Values that rest on it are this path's, and a better path may lie lower."]}}, {"sort": "scission of its Co–C₅H₅ bond", "equation": "CoCp(CO)₂ → Co(CO)₂* + C₅H₅*", "reacting_bonds": {"where_the_path's_search_began": "with the molecule's Co brought to an OH bonded to one Hf, and its C to a Hf atom bonded to six O", "bonds_to_form": ["Co106–O100", "C107–Hf73"], "bonds_to_break": ["Co106–C107", "Co106–C108", "Co106–C109", "Co106–C110", "Co106–C111"]}, "outcome": "Three saddles were found on the path. Another proposed path has a saddle 0.40 eV lower in r²SCAN+rVV10, but was passed over, as its product was poorer or its other stages higher or not found.", "doubts": ["Some of these results are doubtful; see the notes after them."], "values": [{"quantity": "barrier, from the bound molecule to the highest saddle", "eV": {"r²SCAN+rVV10": 2.29, "HSE06-D3(BJ)": 2.14, "optB88-vdW": 2.21, "rev-vdW-DF2": 2.3, "ωB97M-V": 2.25}, "agreement": "The slab's 5 methods with dispersion span 0.16 eV, or 7% of r²SCAN+rVV10's value."}, {"quantity": "energy of the highest saddle, from the reactants apart", "eV": {"r²SCAN+rVV10": 1.28, "HSE06-D3(BJ)": 1.03, "optB88-vdW": 1.17, "rev-vdW-DF2": 1.51, "ωB97M-V": 1.24}, "agreement": "The slab's 5 methods with dispersion agree on the sign, and span 0.48 eV, or 38% of r²SCAN+rVV10's value."}, {"quantity": "reaction energy with all the products on the surface, from the reactants apart", "eV": {"r²SCAN+rVV10": 0.53, "HSE06-D3(BJ)": 0.23, "optB88-vdW": 0.44, "rev-vdW-DF2": 0.76, "ωB97M-V": 0.42}, "agreement": "The slab's 5 methods with dispersion agree on the sign, and span 0.53 eV, or 100% of r²SCAN+rVV10's value."}], "states": [{"state": "saddle 3", "is": "a saddle", "energy_eV": 1.28, "lengths_Å": {"Co106–O100": 1.91, "C107–Hf73": 2.69, "Co106–C107": 4.37, "Co106–C108": 4.48, "Co106–C109": 3.61, "Co106–C110": 2.79, "Co106–C111": 3.41}, "angles_deg": {"C107–Co106–O100": 71, "C108–Co106–O100": 64, "C109–Co106–O100": 71, "C110–Co106–O100": 88, "C111–Co106–O100": 86, "Co106–C107–Hf73": 91}, "imaginary_wavenumber_per_cm": 37, "bonded_neighbours_Å": {"Hf73": "O59 2.02, O76 2.06, O63 2.10, O77 2.11, O66 2.24, O67 2.32, C107 2.69", "O100": "H101 0.99, Co106 1.91, Hf71 2.06", "Co106": "C117 1.70, C119 1.71, O100 1.91, O80 2.07", "C107": "H112 1.10, C111 1.43, C108 1.44, Hf73 2.69", "C108": "H113 1.08, C109 1.39, C107 1.44", "C109": "H114 1.08, C108 1.39, C110 1.42", "C110": "H115 1.08, C111 1.40, C109 1.42", "C111": "H116 1.08, C110 1.40, C107 1.43"}, "bader_charges_e": {"Hf73": 2.68, "O100": -1.23, "Co106": 0.86, "C107": -0.26, "C108": -0.1, "C109": -0.06, "C110": -0.11, "C111": -0.09, "sum over the atoms from the gas": -0.15}, "gap_eV": {"r²SCAN+rVV10": 1.52, "HSE06-D3(BJ)": 2.83}, "dipole_e_Å": 0.03, "other_bonds_since_the_reactants": "O80–Co106 formed"}, {"state": "the path's end", "is": "a minimum", "energy_eV": 0.53, "lengths_Å": {"Co106–O100": 1.89, "C107–Hf73": 2.64, "Co106–C107": 5.34, "Co106–C108": 4.6, "Co106–C109": 5.65, "Co106–C110": 4.74, "Co106–C111": 4.26}, "bonded_neighbours_Å": {"Hf73": "O59 2.03, O63 2.08, O76 2.08, O77 2.10, O66 2.22, O67 2.46, C107 2.64", "O100": "H101 0.99, Co106 1.89, Hf71 2.07", "Co106": "C117 1.70, C119 1.71, O100 1.89, O80 1.98", "C107": "H112 1.08, C108 1.42, C111 1.42, Hf73 2.64", "C108": "H113 1.09, C109 1.40, C107 1.42", "C109": "H114 1.08, C108 1.40, C110 1.42", "C110": "H115 1.08, C111 1.40, C109 1.42", "C111": "H116 1.08, C110 1.40, C107 1.42"}, "bader_charges_e": {"Hf73": 2.68, "O100": -1.24, "Co106": 0.86, "C107": -0.23, "C108": -0.12, "C109": -0.09, "C110": -0.11, "C111": -0.14, "sum over the atoms from the gas": -0.14}, "gap_eV": {"r²SCAN+rVV10": 1.96, "HSE06-D3(BJ)": 2.95}, "dipole_e_Å": 0.1, "other_bonds_since_the_reactants": "O80–Co106 formed"}], "notes_on_the_results": {"doubts": ["At saddle 3 none of the step's own bonds is clearly forming or breaking: each is either well beyond a bond's length or little changed by the unstable mode, in which O118 moves most. So it's either a very loose saddle or that of another motion on the way, such as a group's turning. Values that rest on it are this path's, and a better path may lie lower."]}}], "rates": {"about": "Rates are by transition-state theory, from each named method's energies on r²SCAN+rVV10's structures, with a value for each temperature. The spread is the range of the methods' logarithms. rev-vdW-DF2 and optB88-vdW are close kin, so their agreement shows little. Gases are ideal, with their translation, rigid rotation, symmetry number and spin. Calculated vibrations are r²SCAN+rVV10's harmonic ones, of the whole molecule and of the surface's light atoms that it engages. A small imaginary one counts as real, and any under 50 cm⁻¹ is raised to that. Estimated vibrations come from a rule of ours, which turns a gas's rigid motions into soft vibrations and is fitted to calculated ones, so their prefactors are only typical ones. On 919 calculated states, most of them outside that fit, it misses the free energy's thermal part by 12% on average (about 13-fold in a rate at 280 °C), and by far more with bulky ligands, so it's shifted to match a like calculated state where there is one. Every site is taken to cover 0.2 nm², to match the calculated one, to ignore its neighbours and to trap each molecule that strikes it while it's empty. Desorption follows from that by detailed balance. “At once” marks a constant over kT/h, about 10¹³ s⁻¹, where this theory fails and no spread is given. A reaction's rate is how fast an unreacted site is converted for good, if that were its only reaction. A product can fall back until its by-product leaves, or until a further step uses it up, which is assumed to take a second. Only the time that a site spends unreacted is counted, so a rate can exceed that step's. The rate includes the wait for a molecule, so it can't exceed the collisions, and methods that all reach that limit may still differ on the barrier. Tunnelling, other conformers and a weakly bound molecule's free gliding are left out, so the spread isn't the whole error. These are single steps on an ideal face, and not rates of growth.", "celsius": [150, 250, 350, 450], "gas_pressure_Pa": 10, "log10_collisions_with_a_site_per_second": [4.3, 4.2, 4.2, 4.2], "the_whole_molecule": {"vibrations": "calculated", "entropy_of_adsorption_J_per_mol_K_at_250_C_and_1_bar": -189, "desorption": {"log10_prefactor_per_second_at_250_C": 17.9, "arrhenius_activation_energy_eV_at_250_C": {"r²SCAN+rVV10": 0.9, "rev-vdW-DF2": 0.68, "optB88-vdW": 0.92, "HSE06-D3(BJ)": 1.0, "ωB97M-V": 0.9}, "log10_rate_constant_per_second": {"r²SCAN+rVV10": [7.1, 9.2, 10.6, 11.5], "rev-vdW-DF2": [9.8, 11.4, 12.4, 13.1], "optB88-vdW": [6.9, 9.0, 10.4, 11.4], "HSE06-D3(BJ)": [6.0, 8.3, 9.8, 10.9], "ωB97M-V": [7.2, 9.2, 10.6, 11.6], "spread": [3.8, 3.1, 2.6, 2.2]}}, "log10_share_of_sites_taken_if_it_did_not_react": {"r²SCAN+rVV10": [-2.8, -5.0, -6.4, -7.4], "rev-vdW-DF2": [-5.5, -7.1, -8.2, -8.9], "optB88-vdW": [-2.6, -4.7, -6.2, -7.2], "HSE06-D3(BJ)": [-1.7, -4.0, -5.6, -6.7], "ωB97M-V": [-2.9, -5.0, -6.4, -7.4], "spread": [3.8, 3.1, 2.6, 2.2]}}, "reactions": [{"equation": "CoCp(CO)₂ → Co(C₅H₅)(CO)* + CO", "vibrations": "calculated", "over_its_transition_state_from_the_bound_molecule": {"log10_prefactor_per_second_at_250_C": 13.1, "arrhenius_activation_energy_eV_at_250_C": {"r²SCAN+rVV10": 1.55, "rev-vdW-DF2": 1.66, "optB88-vdW": 1.56, "HSE06-D3(BJ)": 1.44, "ωB97M-V": 1.16}, "log10_rate_constant_per_second": {"r²SCAN+rVV10": [-5.3, -1.8, 0.6, 2.4], "rev-vdW-DF2": [-6.6, -2.9, -0.3, 1.6], "optB88-vdW": [-5.5, -1.9, 0.5, 2.3], "HSE06-D3(BJ)": [-4.0, -0.8, 1.5, 3.1], "ωB97M-V": [-0.7, 1.9, 3.7, 5.0], "spread": [5.9, 4.8, 4.0, 3.4]}}, "log10_reverse_rate_constant_per_second": {"r²SCAN+rVV10": [7.5, 8.3, 8.9, 9.3], "rev-vdW-DF2": [7.2, 8.0, 8.6, 9.1], "optB88-vdW": [7.1, 7.9, 8.5, 9.0], "HSE06-D3(BJ)": [6.5, 7.5, 8.2, 8.7], "ωB97M-V": [5.9, 7.0, 7.7, 8.3], "spread": [1.6, 1.3, 1.2, 1.0]}, "desorption_of_its_by_product": {"log10_prefactor_per_second_at_250_C": 14.7, "arrhenius_activation_energy_eV_at_250_C": {"r²SCAN+rVV10": 0.19, "optB88-vdW": 0.2, "HSE06-D3(BJ)": 0.18}, "log10_rate_constant_per_second": {"r²SCAN+rVV10": [12.4, 12.8, 13.1, "at once"], "rev-vdW-DF2": ["at once", "at once", "at once", "at once"], "optB88-vdW": [12.3, 12.7, 13.0, "at once"], "HSE06-D3(BJ)": [12.5, 12.9, "at once", "at once"], "ωB97M-V": [12.7, "at once", "at once", "at once"]}}, "log10_chance_that_a_colliding_molecule_reacts_before_it_leaves": {"r²SCAN+rVV10": [-12.4, -10.9, -9.9, -9.2], "rev-vdW-DF2": [-16.4, -14.2, -12.7, -11.5], "optB88-vdW": [-12.3, -10.9, -9.9, -9.1], "HSE06-D3(BJ)": [-10.0, -9.0, -8.3, -7.8], "ωB97M-V": [-7.9, -7.3, -6.9, -6.5], "spread": [8.5, 6.9, 5.8, 5.0]}, "log10_rate_per_site_per_second_if_it_were_the_only_reaction": {"r²SCAN+rVV10": [-8.1, -6.7, -5.7, -5.0], "rev-vdW-DF2": [-12.1, -10.0, -8.5, -7.4], "optB88-vdW": [-8.0, -6.7, -5.7, -5.0], "HSE06-D3(BJ)": [-5.8, -4.8, -4.1, -3.6], "ωB97M-V": [-3.6, -3.1, -2.7, -2.4], "spread": [8.5, 6.9, 5.8, 5.0]}}, {"equation": "O–H* + CoCp(CO)₂ → O–Co(CO)₂* + CpH", "vibrations": "calculated and estimated", "over_its_transition_state_from_the_bound_molecule": {"log10_prefactor_per_second_at_250_C": 13.1, "log10_rate_constant_per_second": {"r²SCAN+rVV10": [-10.3, -5.8, -2.8, -0.6], "rev-vdW-DF2": [-8.2, -4.1, -1.3, 0.7], "optB88-vdW": [-7.9, -3.8, -1.1, 0.9], "HSE06-D3(BJ)": [-11.6, -6.9, -3.6, -1.3], "ωB97M-V": [-11.8, -7.0, -3.8, -1.4], "spread": [3.9, 3.2, 2.7, 2.3]}}, "log10_rate_per_site_per_second_if_it_were_the_only_reaction": {"r²SCAN+rVV10": [-13.2, -10.8, -9.2, -8.0], "rev-vdW-DF2": [-13.7, -11.2, -9.5, -8.3], "optB88-vdW": [-10.4, -8.6, -7.3, -6.4], "HSE06-D3(BJ)": [-13.3, -10.9, -9.2, -8.0], "ωB97M-V": [-14.7, -12.0, -10.2, -8.9], "spread": [4.3, 3.4, 2.9, 2.5]}}, {"equation": "CoCp(CO)₂ → Co(CO)₂* + C₅H₅*", "note": "By r²SCAN+rVV10 at 150 °C its product mostly falls back, so its rate rests on the assumed further step, and would be higher if that is quicker.", "vibrations": "calculated and estimated", "over_its_transition_state_from_the_bound_molecule": {"log10_prefactor_per_second_at_250_C": 13.1, "log10_rate_constant_per_second": {"r²SCAN+rVV10": [-13.8, -8.6, -5.1, -2.6], "rev-vdW-DF2": [-13.8, -8.7, -5.2, -2.6], "optB88-vdW": [-12.8, -7.8, -4.5, -2.0], "HSE06-D3(BJ)": [-12.0, -7.2, -3.9, -1.5], "ωB97M-V": [-13.3, -8.2, -4.8, -2.3], "spread": [1.8, 1.5, 1.3, 1.1]}}, "log10_rate_per_site_per_second_if_it_were_the_only_reaction": {"r²SCAN+rVV10": [-20.3, -19.0, -18.2, -17.6], "rev-vdW-DF2": [-23.0, -21.3, -20.1, -19.2], "optB88-vdW": [-19.2, -18.2, -17.4, -16.9], "HSE06-D3(BJ)": [-16.7, -16.1, -15.7, -15.4], "ωB97M-V": [-18.9, -17.9, -17.3, -16.8], "spread": [6.3, 5.2, 4.4, 3.8]}}]}, "run_times": ["placing of the adsorbate's starts, by geometry alone: 4 s on 4 vCPUs (Intel Xeon).", "relaxations with a learned potential, and not DFT, 2 runs (120 atoms): 2 to 47 s each on one shared H100.", "anneals by molecular dynamics, and relaxations with a learned potential, and not DFT, 4 runs (109 to 120 atoms): 31 to 63 s each on one shared H100.", "search for poses with the learned potential PET-MAD-S 1.6.0 and D3 (120 atoms): 1,313 s on 16 vCPUs (AMD EPYC).", "r²SCAN+rVV10 relaxation in our DFT code, with the learned potential PET-MAD choosing the steps, 15 runs (105 to 120 atoms): 46 to 1,418 s each on 16 vCPUs (AMD EPYC, Intel Xeon).", "r²SCAN+rVV10 single point in our DFT code, with a search for lower electronic states, 26 runs (105 to 120 atoms): 84 to 2,589 s each on 16 vCPUs (AMD EPYC, Intel Xeon).", "r²SCAN+rVV10 relaxation of a molecule in our DFT code, with the learned potential PET-MAD choosing the steps, 3 runs (2 to 15 atoms): 17 to 67 s each on 8 vCPUs (AMD EPYC).", "r²SCAN+rVV10 single point of a molecule in our DFT code, with a search for lower electronic states, 3 runs (2 to 15 atoms): 16 to 51 s each on 8 vCPUs (AMD EPYC).", "search for the step's paths with the learned potential PET-MAD and D3(BJ), 3 runs (120 atoms): 3,584 to 10,315 s each on 32 vCPUs (AMD EPYC, Intel Xeon).", "first guesses at the step's saddles with the learned potential PET-MAD and D3(BJ), 3 runs (120 atoms): 311 to 456 s each on 16 vCPUs (AMD EPYC).", "searches for saddles and their ends with a learned potential, and not DFT, 9 runs (120 atoms): 28 to 443 s each on one shared H100.", "turning groups about their bonds, with no energies, 3 runs: 2 to 3 s each on 4 vCPUs (AMD EPYC).", "checks of the proposed structures with the learned potential PET-MAD and D3(BJ), 3 runs (120 atoms): 254 to 1,807 s each on 8 vCPUs (Intel Xeon).", "r²SCAN+rVV10 search for saddles and their ends in our DFT code, with the learned potential PET-MAD choosing the steps, 3 runs (120 atoms): 2,559 to 6,034 s each on 32 vCPUs (Intel Xeon).", "rev-vdW-DF2 single point of a molecule in our DFT code, with a search for lower electronic states, 3 runs (2 to 15 atoms): 15 to 27 s each on 8 vCPUs (AMD EPYC, Intel Xeon).", "optB88-vdW single point of a molecule in our DFT code, with a search for lower electronic states, 3 runs (2 to 15 atoms): 16 to 26 s each on 8 vCPUs (AMD EPYC, Intel Xeon).", "HSE06-D3(BJ) single point of a molecule in our DFT code, with a search for lower electronic states (15 atoms): 11 s on one H100.", "ωB97M-V single point of a molecule in our DFT code, with a search for lower electronic states (15 atoms): 23 s on one H100.", "HSE06-D3(BJ) single point of a molecule in our DFT code, with a search for lower electronic states, 2 runs (2 to 11 atoms): 13 to 16 s each on 8 vCPUs (AMD EPYC).", "ωB97M-V single point of a molecule in our DFT code, with a search for lower electronic states, 2 runs (2 to 11 atoms): 30 to 49 s each on 8 vCPUs (AMD EPYC).", "rev-vdW-DF2 single point in our DFT code, with a search for lower electronic states, 2 runs (105 to 120 atoms): 45 to 157 s each on 16 vCPUs (AMD EPYC, Intel Xeon).", "optB88-vdW single point in our DFT code, with a search for lower electronic states, 2 runs (105 to 120 atoms): 53 to 84 s each on 16 vCPUs (AMD EPYC, Intel Xeon).", "HSE06-D3(BJ) single point in our DFT code, with a search for lower electronic states (105 atoms): 22 s on one H200.", "ωB97M-V single point in our DFT code, with a search for lower electronic states (105 atoms): 43 s on one H200.", "rev-vdW-DF2 single points on 4 structures in our DFT code, with a search for lower electronic states (120 atoms): 825 s on 16 vCPUs (Intel Xeon).", "optB88-vdW single points on 4 structures in our DFT code, with a search for lower electronic states (120 atoms): 471 s on 16 vCPUs (AMD EPYC).", "HSE06-D3(BJ) single points on 4 structures in our DFT code, with a search for lower electronic states (120 atoms): 13,695 s on 16 vCPUs (Intel Xeon).", "ωB97M-V single points on 4 structures in our DFT code, with a search for lower electronic states (120 atoms): 57,337 s on 16 vCPUs (Intel Xeon).", "rev-vdW-DF2 single points on 5 structures in our DFT code, with a search for lower electronic states, 2 runs (120 atoms): 890 to 1,471 s each on 16 vCPUs (AMD EPYC, Intel Xeon).", "optB88-vdW single points on 5 structures in our DFT code, with a search for lower electronic states, 2 runs (120 atoms): 473 to 888 s each on 16 vCPUs (AMD EPYC).", "HSE06-D3(BJ) single points on 5 structures in our DFT code, with a search for lower electronic states, 2 runs (120 atoms): 4,162 to 14,377 s each on 16 vCPUs (AMD EPYC, Intel Xeon).", "a run of our DFT code that needed more memory (120 atoms): 12,670 s on 16 vCPUs (AMD EPYC).", "ωB97M-V single points on 5 structures in our DFT code, with a search for lower electronic states, 2 runs (120 atoms): 8,246 to 15,662 s each on 32 vCPUs (Intel Xeon).", "r²SCAN+rVV10 force constants by finite differences in our DFT code, 12 runs (105 to 120 atoms): 101 to 1,299 s each on 16 vCPUs (AMD EPYC, Intel Xeon).", "r²SCAN+rVV10 force constants by finite differences in our DFT code, 2 runs (2 to 15 atoms): 26 to 485 s each on 8 vCPUs (AMD EPYC).", "HSE06-D3(BJ) single point in our DFT code, with a search for lower electronic states (120 atoms): 572 s on 16 vCPUs (AMD EPYC).", "ωB97M-V single point in our DFT code, with a search for lower electronic states (120 atoms): 7,746 s on 16 vCPUs (Intel Xeon)."]}